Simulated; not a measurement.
{"formula": "ZnSn2Bi", "space_group": "R3m", "property": "electric field gradients and quadrupole couplings", "method": {"name": "r²SCAN+rVV10", "program": "dft", "known_error": "In our tests on 74 crystals, 83 quadrupole couplings of various elements lay typically 10% from the measured ones, and within 25% four times in five, though small ones can be far off."}, "notes": ["The gradients are for atoms at rest. Vzz is the tensor's principal value of largest size. A coupling is the size of eQVzz/h, for the isotope's tabulated quadrupole moment Q (Stone, IAEA, INDC(NDS)-0833, 2021, and for Bi arXiv:2503.19488). A site's number counts its element's sites in the structure's order. The gradients are calculated with harder PAW data than usual, which can change the gradients at elements other than Bi by about a tenth.", "Spin–orbit coupling is left out, which can move the gradients at and beside Sn and Bi. In our tests it moved some heavy elements' by next to nothing, and Bi's in Bi₂Se₃ by over half."], "caution": "Some of these results are doubtful; see the notes after them.", "structure": {"cell": {"a": 4.349, "c": 19.518}, "sites": [["Zn", "3a", 0, 0, 0], ["Sn", "3a", 0, 0, 0.3953], ["Sn", "3a", 0, 0, 0.5984], ["Bi", "3a", 0, 0, 0.8332]], "relaxed_in": "r²SCAN+rVV10", "starting_structure": "a calculated one from the Alexandria database"}, "values": {"sites": {"Zn": {"Vzz_1e21_V_per_m2": 3.28, "asymmetry": 0.0, "isotope": "67Zn", "quadrupole_coupling_size_MHz": 9.69, "highest_NQR_line_MHz": 2.91}, "Sn1": {"Vzz_1e21_V_per_m2": 10.2, "asymmetry": 0.0}, "Sn2": {"Vzz_1e21_V_per_m2": 5.03, "asymmetry": 0.0}, "Bi": {"Vzz_1e21_V_per_m2": 19.3, "asymmetry": 0.0, "Vzz_axis": "along c (towards a neighbouring Zn)", "isotope": "209Bi", "quadrupole_coupling_size_MHz": 197, "highest_NQR_line_MHz": 32.8}}}, "ground_state": {"method": "r²SCAN+rVV10", "program": "dft", "energy_above_hull_meV_per_atom": 144, "magnetic_order": "none"}, "notes_on_the_results": {"notes": ["By Löwdin's projections, Bi's p orbital along the axis of Vzz holds 1.01 electrons, and the two across it 1.05 each on average. These counts move charge from anions to cations, so they compare only between sites with like neighbours, and to about 0.03 electron. In our tests an imbalance of under 0.2 electron followed the gradient poorly.", "At Zn, Sn1 and Sn2, a coarser mesh of k-points may change the gradient by up to a quarter, or by 0.04 × 10²¹ V/m² where it is small."]}, "run_times": {"this_property": ["r²SCAN+rVV10 single point with electric field gradients, 2 runs (4 atoms, 800 eV cutoff): 31 s (4,000 k-points) and 85 s (10,584 k-points) on 16 vCPUs (AMD EPYC).", "r²SCAN+rVV10 single point (4 atoms, 2,048 k-points): 25 s on 4 vCPUs (AMD EPYC).", "Together these used 33 vCPU-minutes."]}}